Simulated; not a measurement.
{"formula": "Ba3NF3", "space_group": "P2_1/m", "property": "point defect", "of": {"defect": "interstitial Ba"}, "method": {"name": "HSE06 supercell at one k-point, with the atoms held where r²SCAN left them after a search in PBEsol, and corrected for its size", "program": "VASP 6.6.1, with our DFT code for the band gap and the permittivities, and pydefect 0.10.1 for the correction"}, "notes": ["Charges from +2 to 0 were calculated, in a supercell of 56 atoms whose images lie 11.1 Å apart. There, at one mean-value k-point, away from Γ, VASP relaxed seven defect structures with PBEsol, and then, with r²SCAN, the best at each charge that the defect held. A relaxation stops, often at its first step in the second functional, once it is predicted to gain under 4 meV more in the first or 8 meV in the second, and that gain is counted. One that runs out of steps may have up to 50 meV left. The size correction (after Kumagai and Oba) uses a static permittivity of 14 to 37 by axis.", "Each charge's spin was chosen at a k-point that splits degenerate levels, and in PBEsol unless another came close there, so a higher one may be the true one. Only its likeliest places were calculated, so a lower one may have been missed. Only the nearest neighbours are listed, so longer bonds may be left out.", "The remaining notes are on the crystal's structure and ground state.", "The gap in r²SCAN is typically 20 to 30% too narrow, by our tests."], "caution": "Some of these results are doubtful; see the notes after them.", "values": {"host_band_gap_eV": 2.27, "stable_charges": [2, 1, 0], "further_charges_may_be_stable": true, "transition_levels": [{"charges": "+2/+1", "above_valence_band_eV": 1.83, "below_conduction_band_eV": 0.44}, {"charges": "+1/0", "above_valence_band_eV": 2.06, "below_conduction_band_eV": 0.21}]}, "structure": {"cell": {"a": 7.602, "b": 4.052, "c": 10.602, "beta": 102.14}, "sites": [["Ba", "2e", 0.0831, 0.25, 0.3677], ["Ba", "2e", 0.2247, 0.25, 0.9244], ["Ba", "2e", 0.5933, 0.25, 0.3453], ["N", "2e", 0.1675, 0.25, 0.657], ["F", "2e", 0.0103, 0.25, 0.108], ["F", "2e", 0.5544, 0.25, 0.0977], ["F", "2e", 0.6478, 0.25, 0.6053]], "relaxed_in": "r²SCAN", "starting_structure": "a calculated one from the Alexandria database"}, "ground_state": {"method": "r²SCAN", "program": "our DFT code", "energy_above_hull_meV_per_atom": 41, "magnetic_order": "none"}, "notes_on_the_results": {"notes": ["VASP then ran HSE06 on four of the defect's structures and on the perfect cell, with the atoms held. Those are the states that were stable in r²SCAN or might become so, and the hybrid hasn't tested any other charge. The valence-band top is the perfect cell's highest level, moved by r²SCAN's step from its k-point to the true top, and the gap of 2.3 eV is HSE06's by our DFT code.", "As the Fermi level rises through the gap, the defect's charge goes from +2 to +1, then 0. (+2/+1) lies 1.83 eV above the valence-band top and 0.44 eV below the conduction-band bottom. (+1/0) lies 2.06 eV above the valence-band top and 0.21 eV below the conduction-band bottom. No negative state was found to be stable in the gap.", "Counting from the valence-band top, the study from r²SCAN's energies, in the same gap, has (+2/+1) at 1.57 eV; (+1/0) unsettled at 2.11 eV. That study's energy at a charge of +1 isn't plain r²SCAN's, whose self-interaction tends to spread a carrier. The trapped electron's energy is taken from its orbital, as calculated in the same structure without that carrier. Not all of that study's levels are settled.", "At a charge of +2, it has 7 F at 2.57 to 2.79 Å. At a charge of +1, with one unpaired electron and 39% of the atoms' spin on one Ba, it has 7 F at 2.64 to 2.83 Å. At a charge of 0, with two unpaired electrons and 37% of the atoms' spin on one Ba, it has 7 F at 2.70 to 2.88 Å.", "With self-interaction taken out, the study in r²SCAN traps an electron 0.71 eV from the conduction-band bottom, at a charge of +1. Methods can differ by half an eV or more on such a carrier, even on one structure.", "No run was made at a negative charge, since the search stops where PBEsol shows no level of the defect's own for more electrons, so such a state isn't ruled out.", "The charge +1 is stable by only 0.11 eV, which is within this method's error, so it may not be stable at all."], "on_the_method": {"known_error": "This sort of defect wasn't checked systematically, but donors' levels deeper than 0.1 eV were 0.3 eV from measured ones on average, and anion vacancies' 0.5 eV."}}, "run_times": {"this_property": ["Our DFT code, r²SCAN single point (14 atoms, 30 k-points): 10 s on 4 vCPUs (Intel Xeon).", "Our DFT code, HSE06 single point with band energies (14 atoms, 30 k-points, bands at 5 k-points): 84 s on 16 vCPUs (AMD EPYC).", "Our DFT code, r²SCAN single point with band energies (14 atoms, 70 k-points, bands at 4 k-points): 17 s on 4 vCPUs (Intel Xeon).", "Our DFT code, r²SCAN DFPT Γ-point phonons, permittivity and Born charges with their ground state (14 atoms, 48 k-points, further k-points of its own for the field's response): 52 s on 16 vCPUs (AMD EPYC).", "pydefect, finite-size charge corrections, 14 runs: 2 to 4 s each on 4 vCPUs (AMD EPYC), summing to 38 s.", "Its runs, timed or not, include those on the perfect crystal, and the semilocal search for the defect's structures."]}}